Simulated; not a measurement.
{"formula": "RbGd(SO4)2·H2O", "space_group": "P2_1/c", "property": "effective masses", "method": {"name": "r²SCAN without spin–orbit coupling or phonons, as the bare bands' conductivity masses, averaged over each edge's carriers at 300 K", "program": "The DFT code and BoltzTraP2 26.3.1"}, "notes": ["A carrier's mass is the harmonic mean over directions.", "The distance to the next band is the least at one k-point, among the states within 0.1 eV of the edge.", "A density-of-states mass is that of one band with both spins which would hold as many carriers.", "Spin–orbit coupling on its heavy atoms can change the masses markedly.", "The moments are held in their order, which a real crystal may have lost at 300 K. Another order, even of nearly the same energy, can halve or double a heavy mass.", "Values are capped at 50 mₑ. A heavier mass is only rough, and the interpolation's noise can make it far too light.", "Coordinates of k are in the reciprocal axes of the conventional cell.", "The remaining notes are on the crystal's structure and ground state.", "The gap in r²SCAN is typically 20 to 30% too narrow, by our tests.", "r²SCAN can choose the wrong magnetic order, or give one to a crystal that really has none."], "caution": "Some of these results are doubtful; see the notes after them.", "structure": {"cell": {"a": 10.299, "b": 8.336, "c": 10.473, "beta": 119.42}, "sites": [["Rb", "4e", 0.2073, 0.1591, 0.1797], ["Gd", "4e", 0.255, 0.64, 0.039], ["H", "4e", 0.4434, 0.5598, 0.638], ["H", "4e", 0.3278, 0.5178, 0.4792], ["S", "4e", 0.057, 0.6357, 0.184], ["S", "4e", 0.4944, 0.2058, 0.5977], ["O", "4e", 0.069, 0.7398, 0.5877], ["O", "4e", 0.0857, 0.707, 0.324], ["O", "4e", 0.0957, 0.0677, 0.3883], ["O", "4e", 0.1678, 0.5112, 0.2041], ["O", "4e", 0.342, 0.5834, 0.5619], ["O", "4e", 0.3784, 0.6202, 0.9016], ["O", "4e", 0.4048, 0.0901, 0.6302], ["O", "4e", 0.4027, 0.2119, 0.9593], ["O", "4e", 0.4447, 0.677, 0.2795]], "relaxed_in": "r²SCAN", "starting_structure": "a measured one from the Crystallography Open Database"}, "values": {"electron_mass_mₑ": "over 50", "electron_masses_by_direction_mₑ": {"at 11° from the normal to the bc plane": "over 50", "at 11° from c": "over 50", "along b": "over 50"}, "electron_density_of_states_mass_mₑ": "over 50", "conduction_bottom_at": "zone-boundary point k = (0.5, 0.5, 0)", "distance_to_the_next_conduction_band_of_its_spin_eV": 0.0, "distance_to_the_conduction_bottom_of_the_other_spin_eV": 1.46, "hole_mass_mₑ": 31, "hole_masses_by_direction_mₑ": {"along b": 25, "at 7° from [101]": 27, "at 8° from [10−1]": 49}, "hole_density_of_states_mass_mₑ": 15, "effective_density_of_valence_states_at_300_K_per_cm3": 1.5e+21, "valence_top_at": "near k = (0.09, 0, 0.15)", "distance_to_the_next_valence_band_of_its_spin_eV": 0.0, "distance_to_the_valence_top_of_the_other_spin_eV": 0.01}, "ground_state": {"method": "r²SCAN", "program": "dft", "energy_above_hull_meV_per_atom": 0, "magnetic_order": "ferromagnetic", "kind_of_order_is_decided_in_this_method": false}, "notes_on_the_results": {"notes": ["Electrons, whose edge lies at the zone-boundary point k = (0.5, 0.5, 0): 1000 mₑ at 11° from the normal to the bc plane, 2100 at 11° from c and 2200 along b, with a harmonic mean of 1500. Their density-of-states mass, that of one band with both spins which would hold as many carriers as all their valleys do, is 55 mₑ. Two bands of one spin meet at the edge, to within 5 meV. The other spin's edge lies about 1.46 eV higher.", "HSE06 puts the conduction bottom at Γ, so the electrons' masses may differ from these.", "HSE06 puts the valence top at Γ, so the holes' masses may differ from these.", "The conduction bottom is probably gadolinium's empty 4f level, as it chiefly was in 161 of the 162 similar crystals with such heavy electrons whose edges we analysed. The electrons' masses then depend strongly on where that level falls, and in one repeat a second code's was nearly three times as heavy.", "The interpolation failed our checks on a uniform k-mesh of 72 points, so these masses are from one of 192, with any finer points near the band edges.", "The remaining notes are on the crystal's structure and ground state.", "The magnetic order is undecided, since the lowest states are too close to rank with confidence."], "on_the_method": {"known_error": "We have no test on magnets or on bands as narrow as its electrons' and holes', whose masses depend strongly on the functional, and whose real carriers often hop as small polarons."}}, "run_times": {"this_property": ["r²SCAN single point with band energies, 18 runs (60 atoms, 60 k-points, spin-polarised): from 68 s (bands at 2 k-points) to 8.1 min (bands at 160 k-points) on 16 vCPUs, summing to 74 min.", "BoltzTraP2, band interpolation and Boltzmann transport, 2 runs (60 atoms, 63 bands): 9 s (123 irreducible k-points) and 13 s (540 irreducible k-points) on 4 vCPUs (AMD EPYC).", "Together these used 20 vCPU-hours."]}}